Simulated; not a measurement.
{"material": "amorphous SiO₂/largely crystalline HfO₂ with an oxide layer of 75% Ga and 25% Nb", "family": "dipole layers between amorphous silica and largely crystalline hafnia", "design": {"dopant": "Nb", "codopant": "Ga", "share": 75}, "added_cations_1e14_per_cm2": {"Ga": 5.44, "Nb": 1.81}, "method": "Learned potentials made this structure. NEP89 quenched the two films, and PET-MAD relaxed them, and then, with every mass set to 25 u, melted the middle of the stack at 5000 K, held it at 3200 K for 4.5 ps, cooled it to 1400 K in 9 ps and then to 100 K, and relaxed it. r²SCAN at 500 eV (PAW, Γ point, dipole correction) then relaxed it for up to 12 steps, towards 0.12 eV/Å. Atoms tagged 0 stayed where the potentials put them, and those tagged 2 moved as one body. The undoped stacks' and crystalline oxides' values were calculated beforehand in the DFT code, with the same PAW files. A threshold shift is the vacuum step of a blank, which is the same stack with a layer of HfO₂, less this stack's.", "check_against_measurements": "This method missed its check: for six elements, differences between mean shifts were 0.32 V off, where 0.25 was allowed and predicting no change gives 0.44. That supports a large change's direction, and not its size. The other quantities are unchecked. No measured shift was compared for Ga. No measured shift was compared for Nb.", "limits": "There is no silicon channel, gate metal or fixed charge, and the layer was put at the interface by hand. The potentials have no explicit long-range electrostatics. PET-MAD's energies favour large dipoles more than r²SCAN's do, so it probably exaggerates differences between layers. The slab's free faces can set its gap. The melt's height is fixed by an assumed volume for each oxide, which the added thickness mostly repeats.", "note": "This is one small glass. Its step scatters from glass to glass by 0.6 to 1.2 V, depending on the layer, so only the mean of many is a prediction. A state's shares are as the DFT code divides it among the atoms, and another division would give other shares.", "zero_of_the_shifts": "The blank only adds HfO₂ to HfO₂, which should shift nothing, yet its vacuum step lies 0.26 ± 0.05 V from that of the stack with no layer, for an unknown cause. So the zero of these shifts is unsure by about that much, and those from the blank were mostly more negative than the measured ones.", "threshold_shift_of_all_cells_V": {"mean": 0.107, "standard_error": 0.062, "cells": 126, "mean_from_the_stack_with_no_layer": 0.369}, "r2SCAN": {"vacuum_step_hafnia_less_silica_eV": -1.026, "slab_gap_eV": 3.148, "highest_filled_state_shares": {"O": 0.95, "Si": 0.0, "Hf": 0.05, "Ga": 0.0, "Nb": 0.0}, "lowest_empty_state_shares": {"O": 0.33, "Si": 0.01, "Hf": 0.03, "Ga": 0.01, "Nb": 0.62}, "threshold_shift_V": -0.902, "largest_force_left_eV_per_angstrom": 0.104, "dopants": {"Ga": {"effective_coordination_number": 4.16, "oxygen_bond_angstrom": 1.868, "share_of_its_oxygens_on_Si": 0.38, "share_of_its_oxygens_on_Hf": 0.67}, "Nb": {"effective_coordination_number": 4.35, "oxygen_bond_angstrom": 1.886, "share_of_its_oxygens_on_Si": 0.25, "share_of_its_oxygens_on_Hf": 0.62}}, "Si_O_Si_bridges": 42, "oxygens_on_one_Si": 12, "O_O_bonds": 0}, "structure_from_the_learned_potentials": {"cell_angstrom": [10.5, 10.5, 29.0], "elements": "O O O O Si O O Si Si Si O O Si O O O O Si Si O O O O O Si Si O Si O O O O O Si Si Si O Si Si Si Si O O O O O O Si O O O O O O O O O O Si Si Si O O Si O O Si O O O Si O O O O O Hf O O Hf O O O O Hf O O O O O O O Hf O Hf O Hf O O Hf O O Hf Hf Hf Hf O Hf Hf O O Hf O O Hf O O O O O O Hf Hf O Hf O O O O O Hf Hf Hf O O Hf O Hf O O Hf O O O Ga O Ga Nb O Ga O O O O O O O O O O Ga O Ga Ga Nb O", "tags": "1011010000011000100100010110010101111111100011011001010111101110100100012111122221221221111122111222111211122112121221212111211212122222122112221111111111111111111111", "positions_angstrom": [[2.326, 6.476, 10.538], [8.428, 9.501, 7.473], [0.988, 2.236, 9.751], [0.244, 5.219, 15.123], [6.46, 1.243, 5.996], [5.66, 5.694, 14.712], [7.334, 5.438, 5.714], [0.918, 10.482, 6.511], [5.293, 10.36, 8.241], [8.407, 6.592, 6.172], [3.147, 2.494, 6.08], [9.435, 4.836, 12.88], [7.392, 0.557, 12.443], [2.041, 4.934, 6.05], [6.105, 4.55, 7.963], [6.341, 0.931, 7.589], [5.192, 10.442, 9.845], [0.314, 2.493, 8.323], [7.405, 8.448, 8.168], [2.234, 9.768, 10.054], [0.814, 1.424, 7.233], [8.409, 8.034, 5.341], [5.873, 8.886, 7.78], [4.668, 5.441, 9.956], [0.693, 5.272, 6.917], [4.998, 9.461, 11.1], [6.412, 9.676, 12.006], [3.574, 0.929, 6.125], [9.287, 2.164, 8.716], [5.464, 3.051, 10.057], [3.861, 0.274, 7.6], [4.73, 7.943, 10.605], [2.281, 0.068, 5.613], [0.815, 9.386, 9.321], [3.918, 6.524, 10.867], [9.418, 4.537, 14.491], [10.335, 5.31, 10.436], [0.884, 6.415, 9.749], [9.952, 1.584, 10.204], [9.381, 4.293, 11.344], [2.274, 10.072, 11.658], [7.872, 6.982, 7.664], [10.147, 10.115, 5.562], [5.003, 0.852, 5.327], [7.744, 0.5, 13.989], [0.271, 7.927, 9.822], [0.218, 3.897, 7.582], [6.489, 3.381, 11.3], [1.993, 1.091, 12.199], [9.927, 5.966, 6.146], [1.153, 6.205, 8.145], [8.851, 8.355, 12.926], [7.592, 0.254, 5.336], [3.814, 9.83, 12.107], [3.555, 4.084, 8.09], [8.752, 0.316, 11.581], [4.201, 6.237, 12.447], [7.818, 4.224, 10.827], [1.578, 1.2, 13.768], [6.264, 4.364, 6.332], [5.613, 5.748, 13.112], [10.3, 10.493, 9.914], [1.68, 7.94, 15.68], [4.898, 4.13, 9.004], [9.727, 2.695, 11.404], [6.743, 2.852, 5.882], [3.355, 4.049, 6.465], [5.854, 4.256, 12.498], [0.94, 9.397, 7.715], [4.732, 4.597, 5.776], [8.635, 9.6, 5.864], [7.564, 8.383, 9.803], [4.452, 9.573, 21.858], [4.9, 3.164, 15.667], [2.586, 6.214, 17.777], [8.325, 4.238, 20.055], [9.326, 4.365, 18.384], [7.221, 0.826, 23.618], [1.923, 9.571, 21.652], [0.681, 2.573, 23.24], [7.22, 7.829, 23.629], [0.505, 4.392, 19.723], [7.22, 4.322, 23.624], [4.777, 4.327, 23.666], [1.6, 9.86, 16.313], [4.777, 7.821, 23.669], [4.456, 2.575, 21.853], [8.061, 6.111, 18.055], [7.546, 3.467, 17.678], [8.25, 7.786, 20.027], [0.402, 7.722, 19.683], [0.115, 0.713, 16.273], [5.926, 2.574, 23.247], [9.699, 9.572, 21.861], [6.733, 6.145, 19.604], [0.108, 5.979, 17.743], [6.794, 2.522, 19.581], [4.779, 0.825, 23.669], [7.172, 6.082, 21.669], [5.924, 9.573, 23.25], [5.034, 2.454, 18.368], [5.705, 7.792, 19.568], [9.588, 0.634, 18.145], [0.676, 6.074, 23.243], [1.469, 2.6, 19.473], [1.747, 9.492, 19.558], [0.307, 9.37, 17.949], [3.338, 7.823, 22.138], [5.92, 6.074, 23.25], [5.372, 5.331, 17.689], [5.636, 10.089, 17.828], [8.585, 7.825, 22.151], [5.776, 0.736, 20.064], [7.17, 9.575, 21.665], [9.395, 7.734, 18.233], [4.455, 6.075, 21.85], [10.033, 4.327, 23.671], [2.997, 4.292, 19.903], [1.974, 7.826, 23.616], [8.293, 1.004, 19.758], [9.701, 6.077, 21.857], [1.662, 6.161, 19.574], [6.741, 9.467, 19.601], [3.026, 0.895, 19.977], [3.341, 4.324, 22.135], [8.156, 9.385, 18.068], [10.249, 2.595, 18.143], [1.927, 2.576, 21.652], [9.369, 7.815, 16.083], [1.974, 4.32, 23.609], [8.07, 7.45, 14.717], [3.343, 0.824, 22.135], [8.589, 4.325, 22.15], [10.034, 0.825, 23.669], [9.703, 2.577, 21.857], [0.679, 9.571, 23.242], [0.554, 0.758, 19.651], [8.591, 0.824, 22.147], [1.974, 0.821, 23.606], [5.809, 4.342, 20.052], [6.376, 4.492, 16.247], [1.925, 6.08, 21.656], [10.032, 7.822, 23.673], [7.176, 2.579, 21.663], [9.131, 1.251, 15.074], [2.466, 2.908, 17.5], [9.983, 9.798, 12.586], [1.459, 6.23, 16.281], [6.711, 1.898, 11.907], [4.436, 4.158, 18.809], [10.483, 0.722, 13.748], [9.137, 3.044, 14.896], [2.834, 5.059, 15.502], [8.075, 0.93, 16.594], [6.839, 6.799, 12.696], [2.45, 0.26, 14.758], [1.148, 9.138, 12.345], [2.832, 10.119, 17.833], [2.914, 7.85, 20.034], [1.901, 2.687, 14.35], [7.557, 8.082, 11.562], [6.75, 8.624, 15.427], [6.962, 9.979, 16.581], [4.391, 0.705, 18.694], [3.049, 3.279, 15.771], [8.14, 5.372, 15.169]]}, "structure_after_r2SCAN": {"cell_angstrom": [10.5, 10.5, 29.0], "elements": "O O O O Si O O Si Si Si O O Si O O O O Si Si O O O O O Si Si O Si O O O O O Si Si Si O Si Si Si Si O O O O O O Si O O O O O O O O O O Si Si Si O O Si O O Si O O O Si O O O O O Hf O O Hf O O O O Hf O O O O O O O Hf O Hf O Hf O O Hf O O Hf Hf Hf Hf O Hf Hf O O Hf O O Hf O O O O O O Hf Hf O Hf O O O O O Hf Hf Hf O O Hf O Hf O O Hf O O O Ga O Ga Nb O Ga O O O O O O O O O O Ga O Ga Ga Nb O", "tags": "1011010000011000100100010110010101111111100011011001010111101110100100012111122221221221111122111222111211122112121221212111211212122222122112221111111111111111111111", "positions_angstrom": [[2.266, 6.507, 10.485], [8.428, 9.501, 7.473], [0.965, 2.251, 9.758], [-0.041, 5.159, 15.121], [6.46, 1.243, 5.996], [5.475, 5.923, 14.619], [7.334, 5.438, 5.714], [0.918, 10.482, 6.511], [5.293, 10.36, 8.241], [8.407, 6.592, 6.172], [3.147, 2.494, 6.08], [9.293, 5.008, 12.775], [7.31, 0.58, 12.311], [2.041, 4.934, 6.05], [6.105, 4.55, 7.963], [6.341, 0.931, 7.589], [5.134, 10.475, 9.833], [0.314, 2.493, 8.323], [7.405, 8.448, 8.168], [2.239, 9.688, 10.048], [0.814, 1.424, 7.233], [8.409, 8.034, 5.341], [5.873, 8.886, 7.78], [4.647, 5.464, 9.921], [0.693, 5.272, 6.917], [4.92, 9.467, 11.063], [6.358, 9.701, 11.904], [3.574, 0.929, 6.125], [9.287, 2.164, 8.716], [5.408, 3.053, 10.069], [3.861, 0.274, 7.6], [4.682, 7.96, 10.524], [2.281, 0.068, 5.613], [0.806, 9.382, 9.319], [3.852, 6.552, 10.783], [9.146, 4.6, 14.356], [10.26, 5.344, 10.367], [0.823, 6.436, 9.722], [9.903, 1.605, 10.218], [9.297, 4.353, 11.286], [2.226, 10.038, 11.645], [7.872, 6.982, 7.664], [10.147, 10.115, 5.562], [5.003, 0.852, 5.327], [7.694, 0.378, 13.833], [0.2, 7.939, 9.79], [0.218, 3.897, 7.582], [6.414, 3.427, 11.311], [1.955, 1.084, 12.092], [9.927, 5.966, 6.146], [1.153, 6.205, 8.145], [8.752, 8.404, 12.82], [7.592, 0.254, 5.336], [3.762, 9.79, 12.116], [3.555, 4.084, 8.09], [8.668, 0.442, 11.414], [4.066, 6.28, 12.367], [7.73, 4.244, 10.782], [1.42, 1.316, 13.607], [6.264, 4.364, 6.332], [5.474, 5.83, 13.028], [10.346, 10.509, 9.961], [1.364, 8.046, 15.504], [4.898, 4.13, 9.004], [9.693, 2.777, 11.376], [6.743, 2.852, 5.882], [3.355, 4.049, 6.465], [5.77, 4.322, 12.491], [0.94, 9.397, 7.715], [4.732, 4.597, 5.776], [8.635, 9.6, 5.864], [7.583, 8.424, 9.772], [3.959, 9.729, 21.635], [4.587, 3.334, 15.455], [2.243, 6.278, 17.617], [7.867, 4.405, 19.832], [8.934, 4.522, 18.203], [6.728, 0.983, 23.395], [1.43, 9.727, 21.429], [0.188, 2.729, 23.017], [6.728, 7.985, 23.406], [0.05, 4.529, 19.546], [6.728, 4.478, 23.401], [4.285, 4.483, 23.443], [1.263, 9.97, 16.128], [4.284, 7.977, 23.446], [3.963, 2.731, 21.63], [7.662, 6.245, 17.819], [7.158, 3.573, 17.498], [7.793, 7.933, 19.796], [-0.043, 7.888, 19.51], [-0.193, 0.856, 16.101], [5.433, 2.73, 23.024], [9.206, 9.729, 21.638], [6.285, 6.301, 19.359], [-0.234, 6.145, 17.608], [6.339, 2.684, 19.366], [4.286, 0.982, 23.446], [6.679, 6.238, 21.446], [5.432, 9.729, 23.027], [4.588, 2.631, 18.156], [5.272, 7.963, 19.306], [9.18, 0.781, 17.946], [0.183, 6.23, 23.02], [1.037, 2.742, 19.262], [1.315, 9.638, 19.352], [-0.073, 9.506, 17.735], [2.845, 7.98, 21.915], [5.427, 6.23, 23.027], [4.995, 5.487, 17.512], [5.28, 10.312, 17.571], [8.092, 7.981, 21.928], [5.314, 0.879, 19.844], [6.678, 9.731, 21.442], [8.999, 7.88, 18.038], [3.962, 6.232, 21.627], [9.54, 4.483, 23.448], [2.538, 4.437, 19.698], [1.481, 7.983, 23.393], [7.837, 1.15, 19.528], [9.208, 6.233, 21.634], [1.208, 6.304, 19.37], [6.316, 9.632, 19.356], [2.576, 1.076, 19.744], [2.848, 4.481, 21.912], [7.775, 9.532, 17.84], [9.838, 2.745, 17.93], [1.435, 2.732, 21.429], [9.081, 7.914, 15.909], [1.481, 4.477, 23.386], [7.775, 7.534, 14.571], [2.85, 0.98, 21.912], [8.096, 4.482, 21.926], [9.541, 0.981, 23.446], [9.21, 2.733, 21.634], [0.186, 9.727, 23.019], [0.11, 0.9, 19.449], [8.098, 0.981, 21.924], [1.481, 0.978, 23.383], [5.347, 4.504, 19.846], [6.04, 4.624, 16.118], [1.432, 6.236, 21.433], [9.539, 7.978, 23.45], [6.683, 2.736, 21.44], [8.918, 1.327, 14.894], [2.068, 3.104, 17.263], [9.892, 9.831, 12.434], [1.137, 6.339, 16.122], [6.616, 1.961, 11.953], [3.977, 4.336, 18.597], [10.355, 0.778, 13.566], [8.797, 3.079, 14.535], [2.547, 5.215, 15.308], [7.738, 1.089, 16.36], [6.707, 6.842, 12.576], [2.259, 0.482, 14.722], [1.071, 9.145, 12.331], [2.468, 10.241, 17.646], [2.461, 7.996, 19.809], [1.629, 2.854, 14.078], [7.49, 8.087, 11.492], [6.46, 8.73, 15.243], [6.618, 10.141, 16.337], [3.97, 0.868, 18.466], [2.73, 3.425, 15.551], [7.892, 5.436, 15.04]]}, "run_times": ["melt and quench of 2 cells with the learned potential PET-MAD, 64 runs (166 atoms): 2,062 to 4,913 s each on 4 vCPUs (AMD EPYC, Intel Xeon).", "r²SCAN relaxation, 128 runs (166 atoms): 105 to 1,262 s each on 16 vCPUs (AMD EPYC, Intel Xeon).", "HSE06 single point, 4 runs (166 atoms): 441 to 734 s each on 16 vCPUs (AMD EPYC)."]}